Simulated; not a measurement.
{"material": "amorphous Lu₀.₈Si₀.₂O₀.₉₇N₀.₄₂ on GaN", "family": "amorphous insulators on GaN and silicon carbide", "design": {"channel": "GaN", "host": "Lu", "guest": "Si", "share": 0.2, "nitrogen": 0.3}, "what": "one cell of amorphous Lu₀.₈Si₀.₂O₀.₉₇N₀.₄₂", "formula": "Lu35N19O42Si9", "method": "Quenched from the melt with the learned potential PET-MAD, which also gave the vibrations, and relaxed with its cell in r²SCAN (our DFT code). The gap with vibrations is from one snapshot, so its difference from the gap at rest is noisy. A gap is at Γ. It passes over one filled level for every 20 anions, and up to as many empty ones that are spread over fewer than ten atoms. The optical permittivity is from r²SCAN in VASP.", "check_against_measurements": {"summary": "Barriers for holes were compared with 18 photoemission values from three groups, mostly of simple oxides on GaN. A change of insulator within one group's values was 0.63 eV off, against 1.03 eV for predicting no change, but among the metal oxides alone it was hardly better than predicting no change. Barriers for electrons failed the same check (1.6 eV off, no better than no change), and oxynitrides, the interface's own dipole and the other properties are unchecked.", "properties": {"barrier for holes": {"bar": "missed, with an error in a change of 0.63 eV, where 0.5 was allowed and predicting no change gives 1.03", "least_change_taken_as_resolved": "0.65 eV"}}, "failed": {"barrier for electrons": "an error in a change of 1.63 eV, against a bar of 0.50 and 1.60 for predicting no change"}}, "known_limit": "Against 12 measured cases on GaN and SiC, ten of this method's conduction edges were within about 0.8 eV, as often high as low. MgO's was about 3 eV too low, and that of an oxide of Al and Ti 1.5 eV too high. So a change in the barrier for electrons between insulators was no better than predicting none.", "caveats": ["By our own rule, a cell is partly crystallised if its cations' strongest Bragg peak is over half a perfect crystal's. Glassy ones have 0.15 to 0.4 of it, and some lie between.", "The hybrid's gaps of these glasses can miss those of real films by about 2 eV either way. Silica's is 9.9 eV against a measured 8.9 (Afanas'ev and Stesmans, 2000), and MgO's barriers on GaN are 2.3 eV for holes and 0.1 for electrons, against a measured 1.2 and 2.8 (Supardan and colleagues, 2019)."], "quench_ps": 14.7, "partly_crystallised": false, "density_g_cm3": 8.381, "optical_permittivity_zz": 4.108, "gap_ev": {"r2scan": 2.797, "hse06": 3.665, "dielectric_dependent_pbe0": 4.338, "dielectric_dependent_pbe0_with_vibrations": 4.142}, "cations": {"Lu": {"anions_around": 6.171, "median_bond_angstrom": 2.268}, "Si": {"anions_around": 4.0, "median_bond_angstrom": 1.7}}, "largest_force_left_ev_angstrom": 0.048, "structure_from_learned_potential": {"lattice_angstrom": [[11.319, 0.0, 0.0], [0.0, 11.319, 0.0], [0.0, 0.0, 11.319]], "sites_fractional": [["Lu", 0.2237, 0.4452, 0.0999], ["O", 0.1766, 0.3762, 0.2723], ["O", 0.2322, 0.5248, 0.759], ["Lu", 0.1873, 0.3276, 0.8015], ["Si", 0.7127, 0.8941, 0.2915], ["O", 0.3233, 0.1793, 0.397], ["N", 0.3385, 0.9076, 0.3441], ["Si", 0.1177, 0.8654, 0.8431], ["N", 0.5562, 0.5839, 0.0237], ["O", 0.2584, 0.0913, 0.1105], ["O", 0.5547, 0.1443, 0.5852], ["O", 0.7923, 0.2109, 0.3819], ["N", 0.3978, 0.3956, 0.1751], ["N", 0.5028, 0.0707, 0.192], ["Lu", 0.7247, 0.6613, 0.053], ["Lu", 0.1161, 0.6246, 0.6338], ["Lu", 0.6677, 0.9717, 0.8255], ["O", 0.091, 0.95, 0.7305], ["Lu", 0.8517, 0.423, 0.7353], ["Lu", 0.8662, 0.9532, 0.0484], ["N", 0.7844, 0.4731, 0.1036], ["Lu", 0.5906, 0.6769, 0.3686], ["Lu", 0.7446, 0.2001, 0.5604], ["Si", 0.0484, 0.3183, 0.296], ["O", 0.1063, 0.7248, 0.7976], ["O", 0.8423, 0.9158, 0.7472], ["O", 0.6735, 0.0612, 0.0047], ["Lu", 0.3675, 0.2072, 0.2219], ["N", 0.9835, 0.4929, 0.6231], ["N", 0.5034, 0.3596, 0.4302], ["N", 0.2549, 0.8877, 0.8972], ["O", 0.9386, 0.7893, 0.1533], ["Lu", 0.3537, 0.4615, 0.3574], ["Lu", 0.7651, 0.2395, 0.9528], ["N", 0.85, 0.8731, 0.3643], ["Lu", 0.8816, 0.744, 0.8192], ["O", 0.7205, 0.4081, 0.5721], ["N", 0.7504, 0.0126, 0.211], ["N", 0.3992, 0.6521, 0.3086], ["Lu", 0.0564, 0.7829, 0.4156], ["Lu", 0.3924, 0.9865, 0.0054], ["O", 0.2516, 0.6232, 0.0265], ["Lu", 0.4147, 0.6659, 0.1184], ["Lu", 0.8608, 0.5619, 0.4857], ["Lu", 0.0616, 0.1796, 0.0243], ["Lu", 0.5285, 0.2215, 0.7895], ["O", 0.9095, 0.2601, 0.6529], ["Lu", 0.0675, 0.6891, 0.062], ["N", 0.5774, 0.8918, 0.3583], ["O", 0.1951, 0.3175, 0.9828], ["Lu", 0.3846, 0.5246, 0.6342], ["Lu", 0.3963, 0.2588, 0.5535], ["Lu", 0.6118, 0.6953, 0.6577], ["Lu", 0.2986, 0.6847, 0.853], ["O", 0.3316, 0.0112, 0.5958], ["O", 0.0094, 0.8526, 0.941], ["O", 0.7369, 0.5977, 0.7716], ["O", 0.0657, 0.204, 0.3843], ["O", 0.6983, 0.4969, 0.3681], ["N", 0.5987, 0.336, 0.9234], ["O", 0.7338, 0.7036, 0.5079], ["O", 0.7188, 0.1535, 0.7746], ["O", 0.962, 0.4048, 0.3766], ["N", 0.4584, 0.6499, 0.7636], ["O", 0.0125, 0.0326, 0.1494], ["N", 0.9172, 0.3698, 0.9125], ["O", 0.3383, 0.2305, 0.7572], ["O", 0.9076, 0.6188, 0.9615], ["Lu", 0.9529, 0.0895, 0.742], ["N", 0.535, 0.579, 0.5246], ["Si", 0.6069, 0.451, 0.4831], ["Si", 0.9097, 0.4763, 0.0186], ["Si", 0.8628, 0.7528, 0.2698], ["O", 0.1776, 0.7583, 0.246], ["Si", 0.4636, 0.9269, 0.253], ["Si", 0.2953, 0.7533, 0.3549], ["O", 0.6211, 0.8863, 0.6446], ["O", 0.6842, 0.2385, 0.1483], ["O", 0.9046, 0.1011, 0.9377], ["O", 0.1496, 0.1803, 0.618], ["O", 0.4807, 0.0386, 0.8462], ["O", 0.1118, 0.1551, 0.8442], ["O", 0.26, 0.409, 0.5309], ["Lu", 0.259, 0.0575, 0.7592], ["Lu", 0.5713, 0.5098, 0.8443], ["O", 0.4905, 0.3905, 0.6991], ["N", 0.719, 0.7482, 0.2271], ["Si", 0.6446, 0.0963, 0.145], ["N", 0.4438, 0.8502, 0.1242], ["Lu", 0.8158, 0.8727, 0.562], ["O", 0.0853, 0.962, 0.3726], ["Lu", 0.172, 0.9484, 0.2049], ["Lu", 0.0551, 0.326, 0.5438], ["Lu", 0.2013, 0.0683, 0.474], ["Lu", 0.4979, 0.9749, 0.5291], ["N", 0.2199, 0.7066, 0.4806], ["O", 0.0365, 0.506, 0.0926], ["O", 0.97, 0.2768, 0.1836], ["O", 0.9635, 0.7423, 0.5774], ["Lu", 0.5778, 0.4064, 0.0973], ["O", 0.9373, 0.6497, 0.3347], ["O", 0.7521, 0.8202, 0.9396], ["Lu", 0.9124, 0.0682, 0.3394], ["Lu", 0.799, 0.3569, 0.2659], ["O", 0.8683, 0.0514, 0.5423]]}, "structure_after_r2scan": {"lattice_angstrom": [[11.101, 0.229, 0.288], [0.229, 11.271, -0.134], [0.288, -0.134, 11.597]], "sites_fractional": [["Lu", 0.2232, 0.448, 0.107], ["O", 0.1691, 0.3329, 0.2457], ["O", 0.2372, 0.5188, 0.7651], ["Lu", 0.166, 0.3426, 0.8164], ["Si", 0.7111, 0.8928, 0.2883], ["O", 0.3087, 0.1734, 0.3957], ["N", 0.3283, 0.9187, 0.3542], ["Si", 0.1247, 0.8684, 0.8315], ["N", 0.5544, 0.5984, 0.0375], ["O", 0.2495, 0.0968, 0.1105], ["O", 0.5575, 0.1372, 0.5861], ["O", 0.7826, 0.2181, 0.3749], ["N", 0.3894, 0.4148, 0.2044], ["N", 0.4942, 0.0783, 0.2011], ["Lu", 0.727, 0.6682, 0.0508], ["Lu", 0.1411, 0.6027, 0.6215], ["Lu", 0.6685, 0.9741, 0.8315], ["O", 0.0984, 0.9621, 0.7304], ["Lu", 0.8478, 0.4209, 0.727], ["Lu", 0.8688, 0.9533, 0.0473], ["N", 0.7842, 0.4635, 0.0854], ["Lu", 0.5934, 0.6799, 0.3684], ["Lu", 0.7356, 0.2117, 0.5501], ["Si", 0.0392, 0.2972, 0.294], ["O", 0.1202, 0.7289, 0.7782], ["O", 0.8448, 0.9214, 0.7411], ["O", 0.6669, 0.0647, 0.0105], ["Lu", 0.3483, 0.2226, 0.229], ["N", 0.9882, 0.4893, 0.6235], ["N", 0.4963, 0.3553, 0.4696], ["N", 0.2591, 0.8919, 0.8895], ["O", 0.944, 0.7813, 0.1469], ["Lu", 0.3659, 0.4919, 0.3896], ["Lu", 0.7614, 0.2497, 0.9675], ["N", 0.8459, 0.8661, 0.3598], ["Lu", 0.887, 0.7427, 0.802], ["O", 0.7373, 0.4268, 0.5361], ["N", 0.7471, 0.0109, 0.2094], ["N", 0.4128, 0.6686, 0.3121], ["Lu", 0.0527, 0.7754, 0.4141], ["Lu", 0.3862, 0.9943, 0.0071], ["O", 0.2498, 0.6242, 0.0239], ["Lu", 0.3995, 0.6794, 0.1284], ["Lu", 0.8739, 0.5605, 0.487], ["Lu", 0.0758, 0.17, 0.0339], ["Lu", 0.535, 0.2329, 0.8009], ["O", 0.9064, 0.2536, 0.6435], ["Lu", 0.0609, 0.6863, 0.0318], ["N", 0.5715, 0.8966, 0.3554], ["O", 0.2066, 0.3188, 0.9866], ["Lu", 0.4135, 0.4715, 0.6624], ["Lu", 0.3813, 0.2318, 0.5497], ["Lu", 0.6058, 0.6824, 0.6547], ["Lu", 0.3019, 0.6774, 0.8517], ["O", 0.3408, 0.0183, 0.5957], ["O", 0.0091, 0.8503, 0.9267], ["O", 0.7456, 0.6046, 0.7639], ["O", 0.0538, 0.1906, 0.3865], ["O", 0.661, 0.4884, 0.3392], ["N", 0.5812, 0.3375, 0.9474], ["O", 0.7299, 0.6974, 0.504], ["O", 0.7262, 0.1535, 0.7924], ["O", 0.9621, 0.4016, 0.3706], ["N", 0.466, 0.6204, 0.7724], ["O", 0.0161, 0.0186, 0.1466], ["N", 0.9296, 0.3687, 0.8918], ["O", 0.3488, 0.2717, 0.7411], ["O", 0.9081, 0.6158, 0.9445], ["Lu", 0.9446, 0.1001, 0.7588], ["N", 0.5171, 0.5775, 0.5219], ["Si", 0.6051, 0.4529, 0.4745], ["Si", 0.9128, 0.4731, 0.0007], ["Si", 0.8671, 0.746, 0.2642], ["O", 0.1911, 0.7562, 0.2527], ["Si", 0.455, 0.9393, 0.2597], ["Si", 0.2984, 0.7632, 0.36], ["O", 0.6189, 0.8752, 0.6564], ["O", 0.6783, 0.2411, 0.1547], ["O", 0.9091, 0.105, 0.9495], ["O", 0.1674, 0.1876, 0.6159], ["O", 0.4697, 0.0505, 0.8449], ["O", 0.1166, 0.1621, 0.8474], ["O", 0.2444, 0.432, 0.5351], ["Lu", 0.2701, 0.0675, 0.7619], ["Lu", 0.5925, 0.5138, 0.8644], ["O", 0.5819, 0.3907, 0.7144], ["N", 0.7217, 0.7451, 0.2246], ["Si", 0.6381, 0.099, 0.1506], ["N", 0.4184, 0.8661, 0.1342], ["Lu", 0.8091, 0.8697, 0.5617], ["O", 0.0759, 0.9553, 0.3755], ["Lu", 0.1785, 0.9422, 0.2092], ["Lu", 0.0642, 0.3216, 0.5385], ["Lu", 0.2, 0.0489, 0.475], ["Lu", 0.5123, 0.9685, 0.5362], ["N", 0.2211, 0.709, 0.4775], ["O", 0.0342, 0.5035, 0.0754], ["O", 0.9608, 0.2597, 0.1848], ["O", 0.9581, 0.7339, 0.5759], ["Lu", 0.5685, 0.4216, 0.1153], ["O", 0.9417, 0.6428, 0.3279], ["O", 0.7545, 0.8245, 0.9368], ["Lu", 0.9021, 0.062, 0.3381], ["Lu", 0.7946, 0.3569, 0.2588], ["O", 0.8359, 0.0475, 0.5237]]}, "run_times": ["r²SCAN and HSE06 on the channel's crystal in our DFT code (4 atoms): 11 s on 16 vCPUs (Intel Xeon).", "melt, quench and vibrations of the glass with PET-MAD, 6 runs (105 atoms): 986 to 1,504 s each on 4 vCPUs (Intel Xeon).", "r²SCAN relaxation of the glass in our DFT code, 6 runs (105 atoms): 162 to 919 s each on 16 vCPUs (AMD EPYC, Intel Xeon).", "levels of the glass in our DFT code, once with HSE06 and twice with dielectric-dependent PBE0, 6 runs (105 atoms): 546 to 1,003 s each on 16 vCPUs (AMD EPYC, Intel Xeon).", "melt and quench of the insulator on the channel with PET-MAD, 10 runs (288 atoms): 744 to 1,482 s each on 16 vCPUs (AMD EPYC, Intel Xeon).", "r²SCAN relaxation of the stack in our DFT code, 10 runs (378 atoms): 532 to 1,334 s each on 16 vCPUs (AMD EPYC, Intel Xeon)."]}